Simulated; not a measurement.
{"formula": "SmPd2Al3", "space_group": "P6/mmm", "property": "relaxed structure and formation energy", "method": {"name": "r²SCAN", "program": "our DFT code", "known_error": "On compounds of trivalent lanthanides with 4f in the core in our tests, it missed measured volumes by 1.5% and five formation enthalpies by 0.1 eV per atom on average. Its competing phases and elements may have used one too. Put on one zero, their energies agreed within 0.13 meV per atom in nine of ten, but about one magnetic run in fifty ended in another state."}, "notes": ["A learned potential took the relaxation's first steps, and DFT finished it. No distortion of lower symmetry was looked for, except any that an order of spins or orbitals brings, so the crystal may be unstable against one.", "The hull is built from a list of measured and predicted phases of these elements, in the same method. Most of those were relaxed by a learned potential and then loosely by DFT, which in a few left the potential's cell as it was.", "The states at the Fermi level are averaged over about 0.1 eV.", "Our list of phases has no other structure of this formula, so none was compared.", "Sm is calculated as trivalent, with its 4f electrons held in the core, so their moment and levels are left out. Its PAW file is pslibrary's, regenerated with an added f projector that was set by agreement with VASP.", "Holding 4f in the core leaves false steps in formation energy from one lanthanide to the next. The energy above the hull mostly cancels these steps. A frozen 4f shell overstates the lanthanides' contraction. In our r²SCAN tests against measured cells, insulators' volumes were typically 2% too large with Pr or Nd and 1 to 2% too small with Dy to Tm, against 0.5% too large with Y, La or Lu."], "values": {"formation_energy_eV_per_atom": -0.904, "energy_above_hull_meV_per_atom": 0, "band_gap_eV": 0.0, "states_at_fermi_level_per_eV_per_atom": 0.4, "unenhanced_sommerfeld_coefficient_mJ_per_K2_per_mol_of_atoms": 0.94, "density_g_per_cm3": 6.91, "volume_Å3_per_atom": 17.79, "magnetic_order_without_4f_moments": "none", "dimensions_of_bonding": 3, "is_polar": false, "nearest_neighbours_Å": {"Pd–Al": 2.62, "Sm–Pd": 3.12}, "neighbours": {"Sm": "6 Pd at 3.12 Å and 12 Al at 3.43 Å", "Pd": "6 Al at 2.62 Å, 3 Sm at 3.12 Å and 3 Pd at 3.12 Å", "Al": "4 Pd at 2.62 Å, 4 Al at 2.70 Å and 4 Sm at 3.43 Å [icosahedron]"}, "lowest_mixture_of_other_formulas": [{"formula": "Sm2Pd3Al5", "space_group": "Ibam", "share_of_atoms": 0.833, "formation_energy_eV_per_atom": -0.839, "structure_is_from": "Alexandria"}, {"formula": "PdAl", "space_group": "P2_13", "share_of_atoms": 0.167, "formation_energy_eV_per_atom": -0.926, "structure_is_from": "the Materials Project"}], "energy_above_that_mixture_meV_per_atom": -50}, "measured": ["Measured at an unlisted temperature: a = 5.413 Å and c = 4.200 Å (Physik (Berlin) 186, 661, 1993; COD 1522065). The relaxed volume is 0.2% larger.", "The measured direction of the moments is along c, at 1.7 K, from magnetisation curves, on a single crystal (Pospíšíl et al., arXiv:1303.1607, 2013). The calculation holds the 4f electrons of Sm in the core, and so leaves out their moments.", "Measured: volume 17.76 Å³/atom (diffraction)."], "structure": {"cell": {"a": 5.409, "c": 4.213}, "sites": [["Sm", "1a", 0, 0, 0], ["Pd", "2c", "1/3", "2/3", 0], ["Al", "3g", 0.5, 0, 0.5]], "relaxed_in": "r²SCAN", "before_relaxation": {"source": "a measured one from the Crystallography Open Database", "space_group": "P6/mmm", "cell": {"a": 5.413, "c": 4.2}, "sites": [["Sm", "1a", 0, 0, 0], ["Pd", "2c", "1/3", "2/3", 0], ["Al", "3g", 0.5, 0, 0.5]]}}, "notes_on_the_results": {"notes": ["The formation energy is relative to rhombohedral Sm, fcc Pd (ferromagnetic in r²SCAN, unlike the real metal; the moments lower it by about 10 meV per atom) and fcc Al.", "The relaxed crystal is itself among the listed phases, one from the Materials Project, and the Materials Project or the COD lists a sample in its space group.", "No lower state came from starting with parallel spins."]}, "run_times": {"relaxation_and_ground_state": ["The learned potential PET-OMat, first guess at the structure, which DFT may not use (6 atoms): 8 s on 4 vCPUs (AMD EPYC).", "Our DFT code, r²SCAN single point, 5 runs (6 atoms): from 6 s (441 k-points, spin-polarised, light settings) to 9 s (972 k-points) on 4 vCPUs (AMD EPYC), summing to 38 s.", "Our DFT code, r²SCAN relaxation (6 atoms, 441 k-points, 6 steps): 14 s on 4 vCPUs (Intel Xeon).", "Our DFT code, r²SCAN relaxation (6 atoms, 972 k-points, 4 steps): 6 s on 16 vCPUs (AMD EPYC).", "Our DFT code, r²SCAN single point with band energies (6 atoms, 640 k-points, bands at 171 k-points): 8 s on 4 vCPUs (AMD EPYC).", "Together these used 6.1 vCPU-minutes."]}}